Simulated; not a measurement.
{"formula": "SrCa2Ag9", "space_group": "R-3m", "property": "Bader charges", "method": {"name": "r²SCAN, with Bader's analysis of the density", "program": "our DFT code", "known_error": "In our tests on over 100 crystals, our DFT code's and VASP's mean charges of an element differed by 0.01 e in the median, and by about 0.3 e at most, in perchlorates, where our DFT code's match a calculation with all the electrons."}, "notes": ["Sites are numbered by element in the order of the structure's list, and are given only where an element's atoms differ by 0.05 e or more.", "A Bader charge is not an oxidation state: in a salt it's usually smaller, and in an alloy it also counts how the atoms share the space.", "Our own script averages the atoms' charges, and gives any maximum of the density on a bond between two like atoms of a non-metal or metalloid to those atoms.", "Electrons between the atoms, as in an electride, count as an atom's unless the density has a maximum there."], "structure": {"cell": {"a": 5.71, "c": 27.705}, "sites": [["Sr", "3a", 0, 0, 0], ["Ca", "6c", 0, 0, 0.1429], ["Ag", "3b", 0, 0, 0.5], ["Ag", "6c", 0, 0, 0.333], ["Ag", "18h", 0.1656, 0.8344, 0.249]], "relaxed_in": "r²SCAN", "starting_structure": "a calculated one from the Alexandria database"}, "values": {"mean_charges_e": {"Sr": 1.41, "Ca": 1.37, "Ag": -0.46}, "charges_of_unlike_sites_e": {"Ag1": -0.63, "Ag2": -0.32, "Ag3": -0.48}, "mean_basin_volumes_Å3": {"Sr": 20.2, "Ca": 15.3, "Ag": 23.3}}, "ground_state": {"method": "r²SCAN", "program": "our DFT code", "energy_above_hull_meV_per_atom": 6, "magnetic_order": "none"}, "run_times": {"this_property": ["Our DFT code, r²SCAN single point with Bader charges (12 atoms, 392 k-points): 42 s on 4 vCPUs (Intel Xeon)."]}}